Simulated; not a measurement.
{"formula": "NiOBr", "space_group": "P4/nmm", "property": "plasma frequency and Fermi velocity", "method": {"name": "r²SCAN+U+rVV10 (U = 2.4 eV on Ni)", "program": "The DFT code and BoltzTraP2 26.3.1", "known_error": "In our tests on 28 metals, its plasma frequencies missed the measured ones by 13% in the median and were mostly too high, most of all in the magnets Fe and FeSn, at 1.7 and 2.6 times the measured."}, "notes": ["BoltzTraP2 interpolated the bands from 13710 irreducible k-points. The sums over the Fermi surface are at 300 K, without spin–orbit coupling. The plasma frequency is Drude's, unscreened. All electrons are taken to have one mean free path λ, which isn't calculated. Correlations that make electrons heavier are left out.", "These figures depend on the U, and this method can leave a real Mott insulator metallic.", "These are the figures of the magnetic order that is given, and can change much with that order.", "The remaining notes are on the crystal's structure and ground state.", "r²SCAN+U+rVV10 can choose the wrong magnetic order, or give one to a crystal that really has none."], "caution": "Some of these results are doubtful; see the notes after them.", "structure": {"origin_choice": 2, "cell": {"a": 2.883, "c": 10.805}, "sites": [["Ni", "2c", 0.25, 0.25, 0.1012], ["O", "2c", 0.25, 0.25, 0.9102], ["Br", "2c", 0.25, 0.25, 0.3457]], "relaxed_in": "r²SCAN+U+rVV10 (U = 2.4 eV on Ni)", "starting_structure": "a calculated one from the Alexandria database"}, "values": {"plasma_frequency_eV": 6.06, "rms_fermi_velocity_1e5_m_per_s": 8.25, "resistivity_times_mean_free_path_1e-16_ohm_m2": 11.9, "lowest_plasma_frequency_eV": 0.11, "highest_plasma_frequency_eV": 7.42, "resistivity_times_mean_free_path_along_best_axis_1e-16_ohm_m2": 7.93, "resistivity_times_mean_free_path_along_worst_axis_1e-16_ohm_m2": null}, "ground_state": {"method": "r²SCAN+U+rVV10", "program": "dft", "energy_above_hull_meV_per_atom": 165, "magnetic_order": "antiferromagnetic", "kind_of_order_is_decided_in_this_method": false}, "notes_on_the_results": {"notes": ["The plasma frequency is 7.42 eV in the ab plane and 0.11 along c, with a root mean square of 6.06. On their own k-mesh, these sums have 0.31 states per eV and atom at the Fermi level.", "The resistivity times λ is 7.93 × 10⁻¹⁶ Ω m² in the ab plane and 29000 along c, with a harmonic mean of 11.9. A product of over 999 isn't given as a value, since it is only rough, and the k-mesh's noise can make it far too low.", "A plasma frequency under 0.2 eV may be mostly the k-mesh's noise.", "The remaining notes are on the crystal's structure and ground state.", "The crystal's relaxation began in space group P2_1/m with 6 atoms in the primitive cell, and ended within 0.03 Å of the higher symmetry of space group P4/nmm.", "The magnetic order is undecided, since the lowest states are too close to rank with confidence.", "The crystal comes out as a metal with its U, which suits insulators: a U favours moments, and an order of charges or orbitals that would open a gap can be missed."]}, "run_times": {"this_property": ["r²SCAN+U+rVV10 single point with band energies, 52 runs (12 atoms, 576 k-points, spin-polarised): from 20 s (bands at 448 k-points) to 2.0 min (bands at 527 k-points) on 16 vCPUs, summing to 43 min.", "BoltzTraP2, band interpolation and Boltzmann transport, 4 runs (12 atoms, 16 bands): from 18 s (133 irreducible k-points) to 45 s (2,240 irreducible k-points) on 4 vCPUs (Intel Xeon), summing to 1.8 min.", "BoltzTraP2, band interpolation and Boltzmann transport, 2 runs (12 atoms, 16 bands): 2.3 min (6,233 irreducible k-points) and 12 min (13,710 irreducible k-points) on 32 vCPUs (AMD EPYC).", "Together these used 19 vCPU-hours."]}}